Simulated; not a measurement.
{"formula": "K2SrPbBr6", "space_group": "P2_1/c", "property": "relaxed structure and formation energy", "method": {"name": "r²SCAN+rVV10", "program": "dft"}, "notes": ["A learned potential took the relaxation's first steps, and DFT finished it. No distortion of lower symmetry was looked for, except any that an order of spins or orbitals brings, so the crystal may be unstable against one.", "The values with spin–orbit coupling rest on a further run, with no atom moved. All the others leave it out. In our tests on four compounds of Pb, formation energies lay 0.12 eV per atom below measured enthalpies on average without the coupling, and 0.03 below with it.", "The hull is built from a list of measured and predicted phases of these elements, in the same method. Most of those were relaxed by a learned potential and then loosely by DFT, which in a few left the potential's cell as it was.", "Without spin–orbit coupling, which lowers free atoms of Tl, Pb, Bi and Po, the cohesive energy is too high.", "A label such as Br1 counts that element's sites, in the structure's order.", "The formation energy is relative to bcc K, fcc Sr (ferromagnetic in r²SCAN+rVV10, unlike the real metal; the moments lower that metal by about 8 meV per Sr atom), fcc Pb and solid Br₂.", "Our list of phases has no other structure of this formula, so none was compared.", "Without spin–orbit coupling, the gap in r²SCAN+rVV10 of a halide of Tl or Pb is typically about 10% too narrow.", "With spin–orbit coupling a gap in r²SCAN+rVV10 is usually too narrow, so it needn't be nearer the real one than the gap without."], "values": {"formation_energy_eV_per_atom": -1.824, "energy_above_hull_meV_per_atom": 29, "cohesive_energy_eV_per_atom": 3.4, "band_gap_eV": 4.29, "gap_is_direct": false, "least_direct_gap_eV": 4.36, "density_g_per_cm3": 4.02, "volume_Å3_per_atom": 35.18, "magnetic_order": "none", "formation_energy_with_spin_orbit_eV_per_atom": -1.793, "band_gap_with_spin_orbit_eV": 3.47, "least_direct_gap_with_spin_orbit_eV": 3.54, "dimensions_of_bonding": 3, "is_polar": false, "nearest_neighbours_Å": {"Pb–Br": 3.01, "Sr–Br": 3.02, "K–Br": 3.25}, "neighbours": {"K": "8 Br (6 at 3.25 to 3.48 and 2 at 3.93 to 4.01 Å) [1 more Br at 4.71 Å]", "Sr": "6 Br at 3.02 Å [SrBr₆ octahedron]", "Pb": "6 Br at 3.01 Å [PbBr₆ octahedron]", "Br1": "1 Pb at 3.01 Å, 1 Sr at 3.02 Å and 2 K at 3.25 Å", "Br2": "1 Pb at 3.01 Å, 1 Sr at 3.02 Å and 3 K (1 at 3.28, 1 at 3.48 and 1 at 4.01 Å)", "Br3": "1 Pb at 3.01 Å, 1 Sr at 3.02 Å and 3 K (1 at 3.28, 1 at 3.48 and 1 at 3.93 Å)"}, "lowest_mixture_of_other_formulas": [{"formula": "KPb2Br5", "space_group": "P2_1/c", "share_of_atoms": 0.4, "formation_energy_eV_per_atom": -1.308, "structure_is_from": "the Materials Project"}, {"formula": "KSr2Br5", "space_group": "P2_1/c", "share_of_atoms": 0.4, "formation_energy_eV_per_atom": -2.334, "structure_is_from": "the Materials Project"}, {"formula": "KBr", "space_group": "Fm-3m", "share_of_atoms": 0.2, "formation_energy_eV_per_atom": -1.979, "structure_is_from": "the Materials Project"}], "energy_above_that_mixture_meV_per_atom": 29}, "structure": {"cell": {"a": 7.558, "b": 8.338, "c": 13.411, "beta": 123.63}, "sites": [["K", "4e", 0.2905, 0.0962, 0.7516], ["Sr", "2a", 0, 0, 0], ["Pb", "2d", 0.5, 0, 0.5], ["Br", "4e", 0.1106, 0.0495, 0.2514], ["Br", "4e", 0.2425, 0.6871, 0.0686], ["Br", "4e", 0.3934, 0.1867, 0.0673]], "relaxed_in": "r²SCAN+rVV10", "before_relaxation": {"source": "a calculated one from the Alexandria database", "space_group": "P2_1/c", "cell": {"a": 7.889, "b": 8.392, "c": 13.829, "beta": 124.29}, "sites": [["K", "4e", 0.2825, 0.0816, 0.7518], ["Sr", "2a", 0, 0, 0], ["Pb", "2d", 0.5, 0, 0.5], ["Br", "4e", 0.1198, 0.0491, 0.2509], ["Br", "4e", 0.2573, 0.6955, 0.0683], ["Br", "4e", 0.378, 0.1949, 0.0667]]}}, "notes_on_the_results": {"notes": ["Through its 6 Br, Sr shares corners with 6 Pb. Through its 6 Br, Pb shares corners with 6 Sr. That count leaves out K.", "No moments survive from a start with parallel spins.", "The band gap is indirect, from the zone-boundary point k = (0, 0.5, 0.5) to the zone-boundary point k = (0.5, 0, 0). The least direct gap lies at the zone-boundary point k = (0.5, 0, 0). Here k is in the reciprocal axes of the conventional cell."], "on_the_method": {"known_error": "On compounds with a large volume per atom in our tests, it missed measured formation enthalpies by 0.06 eV per atom and volumes by 1.7% on average. Its competing phases and elements may have used any of our builds. Put on one zero, their energies agreed within 0.13 meV per atom in nine of ten, but about one magnetic run in fifty ended in another state."}}, "run_times": {"relaxation_and_ground_state": ["The learned potential PET-MAD, first guess at the structure, which DFT may not use (20 atoms): 13 s on 4 vCPUs (AMD EPYC).", "r²SCAN+rVV10 single point (20 atoms, 18 k-points, spin-polarised): 6 s on 16 vCPUs (AMD EPYC).", "r²SCAN+rVV10 single point (20 atoms, 12 k-points): 7 s on 4 vCPUs (AMD EPYC).", "r²SCAN+rVV10 relaxation, 2 runs (20 atoms): 9 s (18 k-points, 6 steps) and 12 s (60 k-points, 2 steps) on 16 vCPUs.", "r²SCAN+rVV10 single point with band energies, 3 runs (20 atoms, 18 k-points): from 14 s (bands at 41 k-points) to 27 s (bands at 57 k-points) on 16 vCPUs, summing to 58 s.", "r²SCAN+rVV10+SOC single point with band energies, 2 runs (20 atoms, 12 k-points): 21 s (with a search for the band edges over many further k-points) and 35 s (bands at 11 k-points) on 16 vCPUs (AMD EPYC).", "Together these used 39 vCPU-minutes."]}}